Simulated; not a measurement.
{"formula": "C13H18ClNO", "space_group": "P-1", "property": "refractive index and optical absorption", "method": {"name": "r²SCAN+rVV10 by independent particles, moved to HSE06's gap, without excitons, local fields, phonons or spin–orbit coupling", "program": "dft", "known_error": "In our tests on three crystals of molecules or rare-gas atoms the refractive index was 6 to 9% too high, partly because their relaxed cells are denser than the measured ones."}, "notes": ["Local fields, which are strong in a molecule or a molecular ion, would lower the index most along its bonds, and can halve the birefringence, though they hardly changed a carbonate's.", "The onsets rest on HSE06's gap, which is too narrow in such crystals, and leave out excitons, which lower a real edge and so take back much of that error, or reverse it. In our two tests, that gap lay 0.3 and 0.4 eV above the measured edge of absorption.", "Coordinates of k are in the reciprocal axes of the conventional cell.", "The remaining notes are on the crystal's structure and ground state.", "In a crystal of molecules, the gap in r²SCAN+rVV10 was typically 35 to 45% narrower than by G₀W₀ in our tests."], "structure": {"cell": {"a": 6.58, "b": 9.114, "c": 9.996, "alpha": 94.1, "beta": 97.48, "gamma": 93.25}, "sites": [["C", "2i", 0.0523, 0.0448, 0.2514], ["C", "2i", 0.0654, 0.3287, 0.9791], ["C", "2i", 0.109, 0.2808, 0.7356], ["C", "2i", 0.1274, 0.4159, 0.6796], ["C", "2i", 0.1733, 0.0014, 0.7388], ["C", "2i", 0.1971, 0.1543, 0.6853], ["C", "2i", 0.2387, 0.4315, 0.5724], ["C", "2i", 0.252, 0.8825, 0.6453], ["C", "2i", 0.2985, -0.0014, 0.8792], ["C", "2i", 0.2946, 0.3673, 0.0072], ["C", "2i", 0.3136, 0.1764, 0.58], ["C", "2i", 0.3343, 0.3107, 0.5239], ["C", "2i", 0.3839, 0.344, 0.1514], ["H", "2i", 0.0644, 0.1625, 0.2381], ["H", "2i", 0.0541, 0.5081, 0.7234], ["H", "2i", 0.1073, 0.9872, 0.1653], ["H", "2i", 0.1528, 0.0247, 0.3431], ["H", "2i", 0.2414, 0.0724, 0.9545], ["H", "2i", 0.1719, 0.877, 0.5418], ["H", "2i", 0.2506, 0.5361, 0.5278], ["H", "2i", 0.2251, 0.7759, 0.6855], ["H", "2i", 0.2863, 0.8871, 0.9123], ["H", "2i", 0.3011, 0.4028, 0.2238], ["H", "2i", 0.3099, 0.4843, 0.9889], ["H", "2i", 0.3762, 0.2272, 0.1694], ["H", "2i", 0.3764, 0.3084, 0.9343], ["H", "2i", 0.3898, 0.0849, 0.5388], ["H", "2i", 0.424, 0.3196, 0.4409], ["H", "2i", 0.4604, 0.0307, 0.8769], ["H", "2i", 0.4171, 0.8994, 0.6426], ["H", "2i", 0.4551, 0.6152, 0.8302], ["O", "2i", 0.049, 0.6564, 0.9348], ["N", "2i", 0.006, 0.7231, 0.1524], ["Cl", "2i", 0.2702, 0.7297, 0.1985]], "relaxed_in": "r²SCAN+rVV10", "starting_structure": "a measured one from the Crystallography Open Database"}, "values": {"refractive_index_at_long_wavelengths": 1.7, "electronic_permittivity": 2.89, "refractive_index_at_589_nm": 1.73, "refractive_index_at_589_nm_by_polarisation": {"at 49° from a": 1.66, "at 14° from b": 1.72, "at 39° from c": 1.82}, "birefringence_at_long_wavelengths": 0.144, "birefringence_at_589_nm": 0.161, "abbe_number": 32, "onset_of_direct_absorption_at_1_per_μm_eV": 4.7, "onset_above_band_gap_eV": 0.01, "onset_of_direct_absorption_at_10_per_μm_eV": 4.77, "direct_absorption_at_589_nm_per_μm": 0, "efficiency_of_an_ideal_solar_cell_0.5_μm_thick_by_direct_absorption_percent": 0.0}, "ground_state": {"method": "r²SCAN+rVV10", "program": "dft", "energy_above_hull_meV_per_atom": 194, "magnetic_order": "none"}, "notes_on_the_results": {"notes": ["Every transition is moved up by 1.06 eV, which makes the least direct gap 4.70 eV, as in HSE06. That is also its band gap, to within 0.02 eV.", "The transition across r²SCAN+rVV10's least direct gap, at the zone-boundary point k = (0, 0.5, −0.5), is weak: its Kane energy 2|p|²/m is 0.15 eV, as a mean over polarisations. That is summed over the 2 transitions within about 0.03 eV of the lowest. The first transition at that point whose mean Kane energy is 1 eV or more lies 0.67 eV higher. But absorption is strong just above that gap, so the transition across the least direct gap doesn't describe the edge.", "Some polarisation reaches 1 per μm at 4.70 eV, and at 4.96 eV all of them do, a spread of 0.26 eV. The first polarisation lies at 24° from a and the last at 39° from c, 87° apart.", "Up to 12 eV, the mean ε₂, smoothed by 0.1 eV, has peaks of 1.5 at 5.2 eV, 4.1 at 6.4 eV and 1.4 at 9.3 eV.", "The remaining notes are on the crystal's structure and ground state.", "Its volume ends 7% smaller than in the measured structure from which it began. The calculation leaves out thermal and zero-point expansion."]}, "run_times": {"this_property": ["HSE06 single point with band energies (68 atoms, 12 k-points, bands at 8 k-points): 52 s on 16 vCPUs (Intel Xeon).", "r²SCAN+rVV10 single point with independent-particle optics (68 atoms, 36 k-points, 18-point k-mesh for the optics, 240 bands, k·p interpolation between the k-points): 67 s on 16 vCPUs (Intel Xeon).", "r²SCAN+rVV10 single point with independent-particle optics (68 atoms, 36 k-points, 1 k-point for the optics, 99 empty bands): 43 s on 16 vCPUs (Intel Xeon).", "Together these used 43 vCPU-minutes."]}}